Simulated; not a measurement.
{"formula": "Rb2TlYCl6", "space_group": "P2_1/c", "property": "relaxed structure and formation energy", "method": {"name": "r²SCAN+rVV10", "program": "our DFT code"}, "notes": ["A learned potential took the relaxation's first steps, and DFT finished it. No distortion of lower symmetry was looked for, except any that an order of spins or orbitals brings, so the crystal may be unstable against one.", "The values with spin–orbit coupling rest on a further run, with no atom moved. All the others leave it out. In our tests on six compounds, our DFT code and VASP differed by 0.01 eV per atom on average in the coupling's effect on the formation energy.", "The hull is built from a list of measured and predicted phases of these elements, in the same method. Most of those were relaxed by a learned potential and then loosely by DFT, which in a few left the potential's cell as it was.", "In our tests the cohesive energies of 22 transition metals missed by 0.4 eV per atom on average, and a compound carries its elements' errors in proportion.", "Without spin–orbit coupling, which lowers free atoms of Tl, Pb, Bi and Po, the cohesive energy is too high.", "A label such as Cl1 counts that element's sites, in the structure's order.", "The formation energy is relative to bcc Rb, hcp Tl, hcp Y (ferromagnetic in r²SCAN+rVV10, unlike the real metal; the moments lower that metal by about 40 meV per Y atom) and Cl₂ molecules.", "The gap of a halide in r²SCAN+rVV10 is typically 25 to 35% too narrow, by our tests.", "With spin–orbit coupling a gap in r²SCAN+rVV10 is usually too narrow, so it needn't be nearer the real one than the gap without."], "values": {"formation_energy_eV_per_atom": -2.28, "energy_above_hull_meV_per_atom": 23, "cohesive_energy_eV_per_atom": 3.9, "band_gap_eV": 4.62, "gap_is_direct": false, "least_direct_gap_eV": 4.65, "density_g_per_cm3": 3.48, "volume_Å3_per_atom": 32.26, "magnetic_order": "none", "formation_energy_with_spin_orbit_eV_per_atom": -2.262, "band_gap_with_spin_orbit_eV": 4.26, "least_direct_gap_with_spin_orbit_eV": 4.29, "dimensions_of_bonding": 3, "is_polar": false, "nearest_neighbours_Å": {"Y–Cl": 2.63, "Tl–Cl": 3.09, "Rb–Cl": 3.23}, "neighbours": {"Rb": "8 Cl at 3.23 to 3.92 Å [1 more Cl at 4.46 Å]", "Tl": "6 Cl (2 at 3.09, 2 at 3.13 and 2 at 3.16 Å) [TlCl₆ octahedron, angles 84 to 96°]", "Y": "6 Cl (2 at 2.63, 2 at 2.64 and 2 at 2.65 Å) [YCl₆ octahedron]", "Cl1": "1 Y at 2.64 Å, 1 Tl at 3.13 Å and 3 Rb (1 at 3.26, 1 at 3.48 and 1 at 3.64 Å)", "Cl2": "1 Y at 2.65 Å, 1 Tl at 3.16 Å and 3 Rb (1 at 3.30, 1 at 3.45 and 1 at 3.92 Å)", "Cl3": "1 Y at 2.63 Å, 1 Tl at 3.09 Å and 2 Rb at 3.23 and 3.25 Å"}, "lowest_mixture_of_other_formulas": [{"formula": "Rb2YCl5", "space_group": "Pnma", "share_of_atoms": 0.8, "formation_energy_eV_per_atom": -2.575, "structure_is_from": "Alexandria"}, {"formula": "TlCl", "space_group": "Pm-3m", "share_of_atoms": 0.2, "formation_energy_eV_per_atom": -1.214, "structure_is_from": "the Materials Project"}], "energy_above_that_mixture_meV_per_atom": 23}, "structure": {"cell": {"a": 7.378, "b": 8.145, "c": 12.744, "beta": 122.61}, "sites": [["Rb", "4e", 0.2119, 0.0838, 0.7483], ["Tl", "2a", 0, 0, 0], ["Y", "2d", 0.5, 0, 0.5], ["Cl", "4e", 0.1567, 0.1673, 0.4518], ["Cl", "4e", 0.2772, 0.723, 0.4354], ["Cl", "4e", 0.3914, 0.0458, 0.269]], "relaxed_in": "r²SCAN+rVV10", "before_relaxation": {"source": "a calculated one from the Alexandria database", "space_group": "P2_1/c", "cell": {"a": 7.721, "b": 8.164, "c": 13.445, "beta": 124.49}, "sites": [["Rb", "4e", 0.2229, 0.0703, 0.7478], ["Tl", "2a", 0, 0, 0], ["Y", "2d", 0.5, 0, 0.5], ["Cl", "4e", 0.1698, 0.1774, 0.4483], ["Cl", "4e", 0.2669, 0.7285, 0.4353], ["Cl", "4e", 0.3876, 0.0429, 0.2748]]}}, "notes_on_the_results": {"notes": ["Through its 6 Cl, Tl shares corners with 6 Y. Through its 6 Cl, Y shares corners with 6 Tl. That count leaves out Rb.", "Another structure of this formula, one from the Materials Project in space group Fm-3m, lies 69 meV per atom above the crystal.", "No moments survive from a start with parallel spins.", "The band gap is indirect, from the zone-boundary point k = (0, 0.5, 0.5) to the zone-boundary point k = (0.5, 0, 0). The least direct gap lies at the zone-boundary point k = (0.5, 0, 0). Here k is in the reciprocal axes of the conventional cell."], "on_the_method": {"known_error": "On compounds with a large volume per atom in our tests, it missed measured formation enthalpies by 0.06 eV per atom and volumes by 1.7% on average. Its competing phases and elements may have used any of our builds. Put on one zero, their energies agreed within 0.13 meV per atom in nine of ten, but about one magnetic run in fifty ended in another state."}}, "run_times": {"relaxation_and_ground_state": ["The learned potential PET-MAD, first guess at the structure, which DFT may not use (20 atoms): 27 s on 4 vCPUs (AMD EPYC).", "Our DFT code, r²SCAN+rVV10 single point (20 atoms, 18 k-points, spin-polarised): 5 s on 16 vCPUs (AMD EPYC).", "Our DFT code, r²SCAN+rVV10 single point (20 atoms, 12 k-points): 15 s on 4 vCPUs (Intel Xeon).", "Our DFT code, r²SCAN+rVV10 relaxation, 2 runs (20 atoms): 11 s (60 k-points, 2 steps) and 18 s (18 k-points, 6 steps) on 16 vCPUs.", "Our DFT code, r²SCAN+rVV10 single point with band energies, 3 runs (20 atoms, 18 k-points): from 5 s (bands at 11 k-points) to 12 s (bands at 70 k-points) on 16 vCPUs (AMD EPYC), summing to 24 s.", "Our DFT code, r²SCAN+rVV10+SOC single point with band energies, 2 runs (20 atoms, 12 k-points): 10 s (bands at 11 k-points) and 16 s (with a search for the band edges over many further k-points) on 16 vCPUs (AMD EPYC).", "Together these used 25 vCPU-minutes."]}}